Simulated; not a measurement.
{"formula": "Au2Bi3", "space_group": "P2_1/m", "property": "relaxed structure and formation energy", "method": {"name": "r²SCAN+rVV10", "program": "dft"}, "notes": ["A learned potential took the relaxation's first steps, and DFT finished it. No distortion of lower symmetry was looked for, except any that an order of spins or orbitals brings, so the crystal may be unstable against one.", "The values with spin–orbit coupling rest on a further run, with no atom moved. All the others leave it out. In our tests on four compounds of Pb, formation energies lay 0.12 eV per atom below measured enthalpies on average without the coupling, and 0.03 below with it.", "The hull is built from a list of measured and predicted phases of these elements, in the same method. Most of those were relaxed by a learned potential and then loosely by DFT, which in a few left the potential's cell as it was.", "In our tests the cohesive energies of 22 transition metals missed by 0.4 eV per atom on average, and a compound carries its elements' errors in proportion.", "Without spin–orbit coupling, which lowers free atoms of Tl, Pb, Bi and Po, the cohesive energy is too high.", "The states at the Fermi level are averaged over about 0.1 eV.", "A label such as Au1 counts that element's sites, in the structure's order.", "The formation energy is relative to fcc Au and rhombohedral Bi."], "caution": "Some of these results are doubtful; see the notes after them.", "values": {"formation_energy_eV_per_atom": 0.038, "energy_above_hull_meV_per_atom": 41, "cohesive_energy_eV_per_atom": 3.02, "band_gap_eV": 0.0, "states_at_fermi_level_per_eV_per_atom": 0.43, "unenhanced_sommerfeld_coefficient_mJ_per_K2_per_mol_of_atoms": 1.02, "density_g_per_cm3": 12.2, "volume_Å3_per_atom": 27.79, "magnetic_order": "none", "formation_energy_with_spin_orbit_eV_per_atom": 0.062, "band_gap_with_spin_orbit_eV": 0.0, "states_at_fermi_level_with_spin_orbit_per_eV_per_atom": 0.42, "dimensions_of_bonding": 3, "is_polar": false, "nearest_neighbours_Å": {"Au–Bi": 2.81}, "neighbours": {"Au1": "6 Bi (3 at 2.86, 1 at 2.90 and 2 at 2.94 Å) and 1 Au at 2.96 Å", "Au2": "6 Bi at 2.81 to 3.02 Å and 1 Au at 2.96 Å", "Bi1": "4 Au (2 at 2.81, 1 at 2.90 and 1 at 3.02 Å) and 1 Bi at 3.29 Å", "Bi2": "3 Au at 2.86 Å and 1 Bi at 3.29 Å", "Bi3": "5 Au (1 at 2.93, 2 at 2.94 and 2 at 2.95 Å)"}, "lowest_mixture_of_other_formulas": [{"formula": "AuBi2", "space_group": "Pa-3", "share_of_atoms": 0.6, "formation_energy_eV_per_atom": -0.003, "structure_is_by_analogy": true}, {"formula": "AuBi", "space_group": "P6_3/mmc", "share_of_atoms": 0.4, "formation_energy_eV_per_atom": -0.004, "structure_is_from": "Alexandria"}], "energy_above_that_mixture_meV_per_atom": 41}, "structure": {"cell": {"a": 7.431, "b": 4.411, "c": 8.714, "beta": 103.32}, "sites": [["Au", "2e", 0.1602, 0.25, 0.1663], ["Au", "2e", 0.2757, 0.25, 0.5148], ["Bi", "2e", 0.5532, 0.25, 0.3097], ["Bi", "2e", 0.7731, 0.25, 0.0226], ["Bi", "2e", 0.9523, 0.25, 0.6529]], "relaxed_in": "r²SCAN+rVV10", "before_relaxation": {"source": "a calculated one from the Alexandria database", "space_group": "P2_1/m", "cell": {"a": 7.606, "b": 4.498, "c": 8.763, "beta": 102.24}, "sites": [["Au", "2e", 0.1677, 0.25, 0.1679], ["Au", "2e", 0.2771, 0.25, 0.5188], ["Bi", "2e", 0.5561, 0.25, 0.3083], ["Bi", "2e", 0.7867, 0.25, 0.0282], ["Bi", "2e", 0.9437, 0.25, 0.6469]]}}, "notes_on_the_results": {"notes": ["Learned potentials relaxed some other structures of this formula and put them higher, and DFT didn't calculate them, so one may still be lower.", "No lower state came from starting with parallel spins."], "on_the_method": {"known_error": "On compounds with a large volume per atom in our tests, it missed measured formation enthalpies by 0.06 eV per atom and volumes by 1.7% on average. Its competing phases and elements may have used any of our builds. Put on one zero, their energies agreed within 0.13 meV per atom in nine of ten, but about one magnetic run in fifty ended in another state."}}, "run_times": {"relaxation_and_ground_state": ["The learned potential PET-MAD, first guess at the structure, which DFT may not use (10 atoms): 15 s on 4 vCPUs (AMD EPYC).", "r²SCAN+rVV10 single point, 2 runs (10 atoms): 15 s (120 k-points, light settings) and 23 s (36 k-points, spin-polarised) on 4 vCPUs.", "r²SCAN+rVV10 single point, 3 runs (10 atoms): from 6 s (120 k-points, spin-polarised, light settings) to 9 s (320 k-points) on 16 vCPUs (AMD EPYC), summing to 23 s.", "r²SCAN+rVV10 relaxation, 2 runs (10 atoms): 14 s (140 k-points, 7 steps) and 18 s (320 k-points, 5 steps) on 16 vCPUs (AMD EPYC).", "r²SCAN+rVV10 single point with band energies (10 atoms, 168 k-points, bands at 251 k-points): 15 s on 16 vCPUs (AMD EPYC).", "r²SCAN+rVV10 single point with density of states (10 atoms, 72 k-points, 576-point k-mesh for the density of states): 9 s on 16 vCPUs (AMD EPYC).", "r²SCAN+rVV10+SOC single point with density of states (10 atoms, 72 k-points, 576-point k-mesh for the density of states): 31 s on 16 vCPUs (AMD EPYC).", "Together these used 33 vCPU-minutes."]}}